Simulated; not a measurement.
{"formula": "K3Sc2InO6", "space_group": "C2/m", "property": "spin–orbit splittings at the band edges", "method": {"name": "r²SCAN with spin–orbit coupling", "program": "dft", "known_error": "In our tests on 11 semiconductors with no atom heavier than tellurium, r²SCAN's split-off energies were typically 5% under the measured ones (in Carrier and Wei, arXiv:cond-mat/0403409), while its gaps are usually too narrow, and its spin splittings have had only one test against measurement (Sakano et al., arXiv:1205.3005)."}, "notes": ["The bands, and so the gap, were made self-consistent with spin–orbit coupling, with no atom moved.", "The crystal has an inversion, which with time reversal keeps every level twofold, so no band's spins are split.", "Coordinates of k are in the reciprocal axes of the conventional cell.", "The remaining notes are on the crystal's structure and ground state.", "The gap in r²SCAN is typically 20 to 30% too narrow, by our tests."], "structure": {"cell": {"a": 5.619, "b": 9.731, "c": 6.4, "beta": 107.01}, "sites": [["K", "2a", 0, 0, 0], ["K", "4g", 0, 0.3346, 0], ["Sc", "4h", 0, 0.1668, 0.5], ["In", "2d", 0, 0.5, 0.5], ["O", "4i", 0.2181, 0, 0.6811], ["O", "8j", 0.2316, 0.3288, 0.6815]], "relaxed_in": "r²SCAN", "starting_structure": "a calculated one from the Alexandria database"}, "values": {"r²SCAN_gap_without_the_coupling_eV": 4.24, "r²SCAN_gap_with_the_coupling_eV": 4.24, "valence_top_at": "zone-boundary point k = (0, 1, 0.5)", "conduction_bottom_at": "Γ", "valence_spin_splitting_meV": 0, "valence_spin_splitting_coefficient_α_eV_Å": 0, "conduction_spin_splitting_meV": 0, "conduction_spin_splitting_coefficient_α_eV_Å": 0}, "ground_state": {"method": "r²SCAN", "program": "dft", "energy_above_hull_meV_per_atom": 20, "magnetic_order": "none"}, "notes_on_the_results": {"notes": ["Without the coupling, neither edge is a threefold level that lies clear of the other bands, so no split-off energy is given."]}, "run_times": {"this_property": ["r²SCAN+SOC single point with band energies (12 atoms, 63 k-points, with a search for the band edges over many further k-points): 17 s on 16 vCPUs (Intel Xeon)."]}}